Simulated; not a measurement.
{"formula": "Ti3Pd6Sn", "space_group": "P-1", "property": "Bader charges", "method": {"name": "r²SCAN, with Bader's analysis of the density", "program": "our DFT code", "known_error": "In our tests on over 100 crystals, our DFT code's and VASP's mean charges of an element differed by 0.01 e in the median, and by about 0.3 e at most, in perchlorates, where our DFT code's match a calculation with all the electrons."}, "notes": ["Sites are numbered by element in the order of the structure's list, and are given only where an element's atoms differ by 0.05 e or more.", "A Bader charge is not an oxidation state: in a salt it's usually smaller, and in an alloy it also counts how the atoms share the space.", "Our own script averages the atoms' charges, and gives any maximum of the density on a bond between two like atoms of a non-metal or metalloid to those atoms.", "Electrons between the atoms, as in an electride, count as an atom's unless the density has a maximum there.", "The values leave out spin–orbit coupling.", "The remaining notes are on the crystal's structure and ground state.", "r²SCAN can give a metal moments that are too large, or that the real one lacks, and can choose the wrong order."], "caution": "The crystal's structure or ground state is in some doubt; see the notes after the results.", "values": {"mean_charges_e": {"Ti": 1.38, "Pd": -0.76, "Sn": 0.41}, "charges_of_unlike_sites_e": {"Ti1": 1.33, "Ti2": 1.42, "Ti3": 1.37, "Pd1": -0.83, "Pd2": -0.66, "Pd3": -0.76, "Pd4": -1.01, "Pd5": -0.76, "Pd6": -0.53}, "mean_basin_volumes_Å3": {"Ti": 10.4, "Pd": 18.0, "Sn": 17.4}}, "structure": {"cell": {"a": 4.805, "b": 7.45, "c": 9.798, "alpha": 108.66, "beta": 101.71, "gamma": 100.45}, "sites": [["Ti", "2i", 0.0547, 0.3616, 0.3073], ["Ti", "2i", 0.2803, 0.7675, 0.5069], ["Ti", "2i", 0.3651, 0.4761, 0.1087], ["Pd", "2i", 0.0508, 0.3576, 0.7958], ["Pd", "2i", 0.1394, 0.0581, 0.4015], ["Pd", "2i", 0.2244, 0.7448, 0.9923], ["Pd", "2i", 0.3457, 0.4532, 0.5973], ["Pd", "2i", 0.4343, 0.1608, 0.201], ["Pd", "2i", 0.4671, 0.1525, 0.6916], ["Sn", "2i", 0.1717, 0.0629, 0.8895]], "relaxed_in": "r²SCAN", "starting_structure": "a calculated one from the Alexandria database"}, "ground_state": {"method": "r²SCAN", "program": "our DFT code", "energy_above_hull_meV_per_atom": 77, "magnetic_order": "antiferromagnetic", "kind_of_order_is_decided_in_this_method": false}, "notes_on_the_results": {"notes": ["The remaining notes are on the crystal's structure and ground state.", "The magnetic order is undecided, since the lowest states are too close to rank with confidence."]}, "run_times": {"this_property": ["Our DFT code, r²SCAN single point with Bader charges (40 atoms, 180 k-points, spin-polarised): 25 min on 16 vCPUs (Intel Xeon)."]}}